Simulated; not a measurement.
{"formula": "CsPO3", "space_group": "Pnma", "property": "relaxed structure and formation energy", "method": {"name": "r²SCAN", "program": "dft", "known_error": "On oxides and halides in our tests, it missed measured formation enthalpies by 0.07 eV per atom and volumes by 1% on average. Its competing phases and elements may have used one too. Put on one zero, their energies agreed within 0.13 meV per atom in nine of ten, but about one magnetic run in fifty ended in another state."}, "notes": ["A learned potential took the relaxation's first steps, and DFT finished it. No distortion of lower symmetry was looked for, except any that an order of spins or orbitals brings, so the crystal may be unstable against one.", "The hull is built from a list of measured and predicted phases of these elements, in the same method. Most of those were relaxed by a learned potential and then loosely by DFT, which in a few left the potential's cell as it was.", "A label such as O1 counts that element's sites, in the structure's order.", "The formation energy is relative to bcc Cs, black P (measured enthalpies usually start from red P or else from white P, which lies higher) and O₂ molecules.", "The relaxed crystal is itself among the listed phases, one from the Materials Project.", "The gap in r²SCAN is typically 20 to 30% too narrow, by our tests."], "structure": {"cell": {"a": 4.588, "b": 6.522, "c": 13.247}, "sites": [["Cs", "4c", 0.2164, 0.25, 0.0969], ["P", "4c", 0.334, 0.25, 0.8219], ["O", "4c", 0.1724, 0.25, 0.7137], ["O", "8d", 0.2212, 0.5531, 0.3753]], "relaxed_in": "r²SCAN", "before_relaxation": {"source": "a calculated one from the Materials Cloud three-dimensional crystals database, as copied in the data set Massive Atomic Diversity", "space_group": "Pnma", "cell": {"a": 4.592, "b": 6.434, "c": 13.264}, "sites": [["Cs", "4c", 0.2244, 0.25, 0.095], ["P", "4c", 0.3252, 0.25, 0.8226], ["O", "4c", 0.1658, 0.25, 0.7132], ["O", "8d", 0.2296, 0.5487, 0.3766]]}}, "values": {"formation_energy_eV_per_atom": -2.439, "energy_above_hull_meV_per_atom": 13, "cohesive_energy_eV_per_atom": 4.96, "band_gap_eV": 5.6, "gap_is_direct": false, "least_direct_gap_eV": 5.65, "density_g_per_cm3": 3.55, "volume_Å3_per_atom": 19.82, "magnetic_order": "none", "dimensions_of_bonding": 3, "is_polar": false, "nearest_neighbours_Å": {"P–O": 1.49, "Cs–O": 3.03}, "neighbours": {"Cs": "6 O (2 at 3.03, 2 at 3.07 and 2 at 3.22 Å) [2 more O at 3.65 Å]", "P": "4 O (2 at 1.49, 1 at 1.61 and 1 at 1.62 Å)", "O1": "2 P at 1.61 and 1.62 Å (134° apart)", "O2": "1 P at 1.49 Å and 3 Cs (1 at 3.03, 1 at 3.07 and 1 at 3.22 Å)"}, "lowest_mixture_of_other_formulas": [{"formula": "Cs5P3O10", "space_group": "C2/c", "share_of_atoms": 0.514, "formation_energy_eV_per_atom": -2.429, "structure_is_by_analogy": true}, {"formula": "Cs2P4O11", "space_group": "P1", "share_of_atoms": 0.486, "formation_energy_eV_per_atom": -2.325, "structure_is_from": "our own calculations"}], "energy_above_that_mixture_meV_per_atom": -61}, "measured": ["Measured on CsPO3 (phase not stated): formation enthalpy -296.7 kcal/mol (298 K).", "Measured on CsPO3 (P21/c): formation enthalpy -1241 kJ/mol, or -2.573 eV/atom (298.15 K, National Bureau of Standards evaluation).", "Measured on CsPO3 (P21/c): formation enthalpy -1241 kJ/mol (298.15 K, National Bureau of Standards evaluation)."], "notes_on_the_results": {"notes": ["Through its 4 O, P shares corners with 2 P (P–O–P 134°). That count leaves out Cs.", "The crystal lies 13 meV per atom above another structure of this formula, one from the Materials Project in space group P2_1/c. That structure has a formation energy of −2.452 eV per atom and 18.7 Å³ per atom, and is listed with 20 atoms in its primitive cell. On its own mesh of k-points, that structure's gap is 6.1 eV in r²SCAN.", "No moments survive from a start with parallel spins.", "The band gap is indirect, from a point near k = (0.41, 0, 0) to Γ. The least direct gap lies at Γ. Here k is in the reciprocal axes of the conventional cell."]}, "run_times": {"relaxation_and_ground_state": ["r²SCAN single point, 2 runs (20 atoms): 17 s (24 k-points, spin-polarised) and 20 s (96 k-points) on 4 vCPUs (AMD EPYC).", "r²SCAN relaxation (20 atoms, 24 k-points, 5 steps): 18 s on 4 vCPUs (AMD EPYC).", "r²SCAN single point with band energies (20 atoms, 24 k-points, bands at 58 k-points): 12 s on 16 vCPUs (AMD EPYC).", "r²SCAN single point with band energies (20 atoms, 24 k-points, bands at 11 k-points): 13 s on 4 vCPUs (AMD EPYC).", "Together these used 7.7 vCPU-minutes."]}}